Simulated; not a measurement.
{"series": "on several surfaces: first SiH(NMe₂)₃ binds at X–H and loses NMe₂ as HNMe₂; and in this step the radical NH₂ takes a hydrogen from the grafted group's central atom", "what_changes": "the surface", "about": "These values are gathered from the members' own records, and the series may have further members that aren't given here. A pair of members is compared in the methods that have both. The methods disagree on it if two put it in opposite orders, each by more than any stated margin, and it's otherwise too close to tell if one is within that margin. Signs are counted likewise. A percentage is null where the mean size is within the margin. Agreement between methods doesn't show that they're right.", "quantities": [{"quantity": "the largest rise on the whole way from the reactants to the products, any desorption included, in eV", "methods_and_checks": ["Plane-wave PAW DFT on slabs in VASP 6.6.1, with no zero-point terms. A learned potential proposed the structures, r²SCAN+rVV10 converged them, and any other method is a single point on those. This sort of step hasn't been checked against measurements. Where 17 of our saddles' energies from the gas were set against experiments, mostly for small molecules on silicon and metals, r²SCAN+rVV10 was off by 0.38 eV on average (70% of their mean size), and too low in 16. On the same structures the error was 0.30 eV (55%) in rev-vdW-DF2, 0.28 eV (51%) in RPBE. These checks, and any counts of repeated searches, are from calculations in our DFT code, another code. On our DFT code's structures for 81 cases, VASP's barriers and energies differed from that code's by a mean 0.016 eV in r²SCAN+rVV10 (1.4% of their mean size), by 0.009 eV or less in HSE06-D3(BJ) and RPBE (under 1%), and by 0.031 eV in rev-vdW-DF2 (3%). In the 38 quickest of 64 cases that were repeated whole, r²SCAN+rVV10's values differed by a median 0.013 eV (1%). But three of those searches ended with another path or site, and had values up to fourfold, or 1.5 eV, apart. RPBE has no dispersion term, so can put a state that dispersion binds, as it does a large adsorbed molecule, far too high. The methods' agreement is therefore also counted without it. A value “on a cluster” is a hybrid's on the slab, corrected to the named method on a cluster that is cut from it, and so isn't independent of that hybrid's."], "members": [{"member": "α-cristobalite SiO₂(101) with 4.9 single silanols per nm²", "note": "Its own record lists a doubt. Its radical was aimed by rule, with no wider search. It takes a hydrogen bond from an OH at the path's start and at its top saddle.", "r²SCAN+rVV10": 0.59, "CCSD(T) on a cluster": 0.55, "HSE06-D3(BJ)": 0.58, "rev-vdW-DF2": 0.55, "RPBE": 0.23, "ωB97M-V on a cluster": 0.54}, {"member": "β-Si₃N₄(0001) with 6.0 NH₂ and 6.0 NH per nm²", "note": "No saddle was found. Its radical was aimed by rule, with no wider search.", "r²SCAN+rVV10": 0.29, "CCSD(T) on a cluster": 0.26, "HSE06-D3(BJ)": 0.29, "rev-vdW-DF2": 0.27, "RPBE": 0.0, "ωB97M-V on a cluster": 0.26}], "agreement": {"margin": 0.03, "all methods but CCSD(T) on a cluster and RPBE and ωB97M-V on a cluster": {"on_each_member's_sign": {"agree": 2, "disagree": 0}, "on_each_pair's_order": {"agree": 1, "disagree": 0}}, "all methods": {"on_each_member's_sign": {"agree": 1, "disagree": 0, "too_close_to_tell": 1}, "on_each_pair's_order": {"agree": 1, "disagree": 0}}, "HSE06-D3(BJ) against r²SCAN+rVV10": {"on_each_member's_sign": {"agree": 2, "disagree": 0}, "on_each_pair's_order": {"agree": 1, "disagree": 0}, "mean_difference": -0.005, "mean_absolute_difference_as_percent_of_the_mean_size": 1.1, "mean_absolute_difference_in_changes_between_members_as_percent_of_their_mean_size": 3.3}, "rev-vdW-DF2 against r²SCAN+rVV10": {"on_each_member's_sign": {"agree": 2, "disagree": 0}, "on_each_pair's_order": {"agree": 1, "disagree": 0}, "mean_difference": -0.03, "mean_absolute_difference_as_percent_of_the_mean_size": 6.8, "mean_absolute_difference_in_changes_between_members_as_percent_of_their_mean_size": 6.7}, "CCSD(T) on a cluster against r²SCAN+rVV10": {"on_each_member's_sign": {"agree": 2, "disagree": 0}, "on_each_pair's_order": {"agree": 1, "disagree": 0}, "mean_difference": -0.035, "mean_absolute_difference_as_percent_of_the_mean_size": 8.0, "mean_absolute_difference_in_changes_between_members_as_percent_of_their_mean_size": 3.3}, "RPBE against r²SCAN+rVV10": {"on_each_member's_sign": {"agree": 1, "disagree": 0, "too_close_to_tell": 1}, "on_each_pair's_order": {"agree": 1, "disagree": 0}, "mean_difference": -0.325, "mean_absolute_difference_as_percent_of_the_mean_size": 73.9, "mean_absolute_difference_in_changes_between_members_as_percent_of_their_mean_size": 23.3}, "ωB97M-V on a cluster against r²SCAN+rVV10": {"on_each_member's_sign": {"agree": 2, "disagree": 0}, "on_each_pair's_order": {"agree": 1, "disagree": 0}, "mean_difference": -0.04, "mean_absolute_difference_as_percent_of_the_mean_size": 9.1, "mean_absolute_difference_in_changes_between_members_as_percent_of_their_mean_size": 6.7}}}, {"quantity": "the adsorption energy, in eV", "methods_and_checks": ["Plane-wave PAW DFT on slabs in VASP 6.6.1, with no zero-point terms. A learned potential proposed the structures, r²SCAN+rVV10 converged them, and any other method is a single point on those. This sort of step hasn't been checked against measurements. Where 17 of our saddles' energies from the gas were set against experiments, mostly for small molecules on silicon and metals, r²SCAN+rVV10 was off by 0.38 eV on average (70% of their mean size), and too low in 16. On the same structures the error was 0.30 eV (55%) in rev-vdW-DF2, 0.28 eV (51%) in RPBE. These checks, and any counts of repeated searches, are from calculations in our DFT code, another code. On our DFT code's structures for 81 cases, VASP's barriers and energies differed from that code's by a mean 0.016 eV in r²SCAN+rVV10 (1.4% of their mean size), by 0.009 eV or less in HSE06-D3(BJ) and RPBE (under 1%), and by 0.031 eV in rev-vdW-DF2 (3%). In the 38 quickest of 64 cases that were repeated whole, r²SCAN+rVV10's values differed by a median 0.013 eV (1%). But three of those searches ended with another path or site, and had values up to fourfold, or 1.5 eV, apart. RPBE has no dispersion term, so can put a state that dispersion binds, as it does a large adsorbed molecule, far too high. The methods' agreement is therefore also counted without it. A value “on a cluster” is a hybrid's on the slab, corrected to the named method on a cluster that is cut from it, and so isn't independent of that hybrid's."], "members": [{"member": "α-cristobalite SiO₂(101) with 4.9 single silanols per nm²", "note": "Its own record lists a doubt. Its radical was aimed by rule, with no wider search. It takes a hydrogen bond from an OH at the path's start and at its top saddle.", "r²SCAN+rVV10": -0.35, "CCSD(T) on a cluster": -0.28, "HSE06-D3(BJ)": -0.33, "rev-vdW-DF2": -0.39, "RPBE": -0.21, "ωB97M-V on a cluster": -0.31}, {"member": "β-Si₃N₄(0001) with 6.0 NH₂ and 6.0 NH per nm²", "note": "Its radical was aimed by rule, with no wider search.", "r²SCAN+rVV10": -0.23, "CCSD(T) on a cluster": -0.08, "HSE06-D3(BJ)": -0.18, "rev-vdW-DF2": -0.34, "RPBE": -0.04, "ωB97M-V on a cluster": -0.12}], "agreement": {"margin": 0.03, "all methods but CCSD(T) on a cluster and RPBE and ωB97M-V on a cluster": {"on_each_member's_sign": {"agree": 2, "disagree": 0}, "on_each_pair's_order": {"agree": 1, "disagree": 0}}, "all methods": {"on_each_member's_sign": {"agree": 2, "disagree": 0}, "on_each_pair's_order": {"agree": 1, "disagree": 0}}, "HSE06-D3(BJ) against r²SCAN+rVV10": {"on_each_member's_sign": {"agree": 2, "disagree": 0}, "on_each_pair's_order": {"agree": 1, "disagree": 0}, "mean_difference": 0.035, "mean_absolute_difference_as_percent_of_the_mean_size": 12.1, "mean_absolute_difference_in_changes_between_members_as_percent_of_their_mean_size": 25.0}, "rev-vdW-DF2 against r²SCAN+rVV10": {"on_each_member's_sign": {"agree": 2, "disagree": 0}, "on_each_pair's_order": {"agree": 1, "disagree": 0}, "mean_difference": -0.075, "mean_absolute_difference_as_percent_of_the_mean_size": 25.9, "mean_absolute_difference_in_changes_between_members_as_percent_of_their_mean_size": 58.3}, "CCSD(T) on a cluster against r²SCAN+rVV10": {"on_each_member's_sign": {"agree": 2, "disagree": 0}, "on_each_pair's_order": {"agree": 1, "disagree": 0}, "mean_difference": 0.11, "mean_absolute_difference_as_percent_of_the_mean_size": 37.9, "mean_absolute_difference_in_changes_between_members_as_percent_of_their_mean_size": 66.7}, "RPBE against r²SCAN+rVV10": {"on_each_member's_sign": {"agree": 2, "disagree": 0}, "on_each_pair's_order": {"agree": 1, "disagree": 0}, "mean_difference": 0.165, "mean_absolute_difference_as_percent_of_the_mean_size": 56.9, "mean_absolute_difference_in_changes_between_members_as_percent_of_their_mean_size": 41.7}, "ωB97M-V on a cluster against r²SCAN+rVV10": {"on_each_member's_sign": {"agree": 2, "disagree": 0}, "on_each_pair's_order": {"agree": 1, "disagree": 0}, "mean_difference": 0.075, "mean_absolute_difference_as_percent_of_the_mean_size": 25.9, "mean_absolute_difference_in_changes_between_members_as_percent_of_their_mean_size": 58.3}}}, {"quantity": "the reaction energy, in eV", "methods_and_checks": ["Plane-wave PAW DFT on slabs in VASP 6.6.1, with no zero-point terms. A learned potential proposed the structures, r²SCAN+rVV10 converged them, and any other method is a single point on those. This sort of step hasn't been checked against measurements. Where 17 of our saddles' energies from the gas were set against experiments, mostly for small molecules on silicon and metals, r²SCAN+rVV10 was off by 0.38 eV on average (70% of their mean size), and too low in 16. On the same structures the error was 0.30 eV (55%) in rev-vdW-DF2, 0.28 eV (51%) in RPBE. These checks, and any counts of repeated searches, are from calculations in our DFT code, another code. On our DFT code's structures for 81 cases, VASP's barriers and energies differed from that code's by a mean 0.016 eV in r²SCAN+rVV10 (1.4% of their mean size), by 0.009 eV or less in HSE06-D3(BJ) and RPBE (under 1%), and by 0.031 eV in rev-vdW-DF2 (3%). In the 38 quickest of 64 cases that were repeated whole, r²SCAN+rVV10's values differed by a median 0.013 eV (1%). But three of those searches ended with another path or site, and had values up to fourfold, or 1.5 eV, apart. RPBE has no dispersion term, so can put a state that dispersion binds, as it does a large adsorbed molecule, far too high. The methods' agreement is therefore also counted without it. A value “on a cluster” is a hybrid's on the slab, corrected to the named method on a cluster that is cut from it, and so isn't independent of that hybrid's."], "members": [{"member": "α-cristobalite SiO₂(101) with 4.9 single silanols per nm²", "note": "Its own record lists a doubt. Its radical was aimed by rule, with no wider search. It takes a hydrogen bond from an OH at the path's start and at its top saddle.", "r²SCAN+rVV10": -0.68, "CCSD(T) on a cluster": -0.56, "HSE06-D3(BJ)": -0.73, "rev-vdW-DF2": -0.85, "RPBE": -0.8, "ωB97M-V on a cluster": -0.59}, {"member": "β-Si₃N₄(0001) with 6.0 NH₂ and 6.0 NH per nm²", "note": "Its radical was aimed by rule, with no wider search.", "r²SCAN+rVV10": -0.77, "HSE06-D3(BJ)": -0.8, "rev-vdW-DF2": -0.94, "RPBE": -0.91}], "agreement": {"margin": 0.03, "all methods but CCSD(T) on a cluster and RPBE and ωB97M-V on a cluster": {"on_each_member's_sign": {"agree": 2, "disagree": 0}, "on_each_pair's_order": {"agree": 1, "disagree": 0}}, "all methods": {"on_each_member's_sign": {"agree": 2, "disagree": 0}, "on_each_pair's_order": {"agree": 1, "disagree": 0}}, "HSE06-D3(BJ) against r²SCAN+rVV10": {"on_each_member's_sign": {"agree": 2, "disagree": 0}, "on_each_pair's_order": {"agree": 1, "disagree": 0}, "mean_difference": -0.04, "mean_absolute_difference_as_percent_of_the_mean_size": 5.5, "mean_absolute_difference_in_changes_between_members_as_percent_of_their_mean_size": 22.2}, "rev-vdW-DF2 against r²SCAN+rVV10": {"on_each_member's_sign": {"agree": 2, "disagree": 0}, "on_each_pair's_order": {"agree": 1, "disagree": 0}, "mean_difference": -0.17, "mean_absolute_difference_as_percent_of_the_mean_size": 23.4, "mean_absolute_difference_in_changes_between_members_as_percent_of_their_mean_size": 0.0}, "RPBE against r²SCAN+rVV10": {"on_each_member's_sign": {"agree": 2, "disagree": 0}, "on_each_pair's_order": {"agree": 1, "disagree": 0}, "mean_difference": -0.13, "mean_absolute_difference_as_percent_of_the_mean_size": 17.9, "mean_absolute_difference_in_changes_between_members_as_percent_of_their_mean_size": 22.2}}}]}